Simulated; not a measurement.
{"formula": "NiTiO3", "space_group": "R-3", "property": "the optical frequencies, with the atoms that move in each", "method": {"name": "lattice dynamics at Γ, starting from the crystal as relaxed in vdW-DF2", "program": "VASP 6.6.1", "run_in": "vdW-DF2", "as_run": ["VASP calculated the vibrations at Γ from displacements in vdW-DF2, for the relaxed crystal, in its magnetic order."], "in_general": "The harmonic frequencies at the zone centre of the primitive cell are calculated in the ground state's own method and magnetic order, for a metal or an insulator. They leave out the longitudinal shift, anharmonicity and the rest of the zone, so they can't show that a crystal is stable. Against 15 or more crystals' measurements, r²SCAN's and HSE06's highest frequency was typically 2 or 3% off, more if soft. Our DFT code gives the force constants, or VASP the forces on displaced atoms, from which our own scripts take them. The scripts impose the crystal's symmetry and the acoustic sum rule, and find the modes."}, "notes": ["VASP calculated the vibrations at Γ from displacements in vdW-DF2, for the relaxed crystal, in its magnetic order."], "structure": {"cell": {"a": 5.149, "c": 14.14}, "sites": [["Ni", "6c", 0, 0, 0.15], ["Ti", "6c", 0, 0, 0.3578], ["O", "18f", 0.016, 0.6994, 0.2533]], "relaxed_in": "vdW-DF2", "starting_structure": "a measured one from the Crystallography Open Database"}, "values": {"lowest_optical_vibration_at_Γ_in_cm⁻¹": 171, "highest_vibration_at_Γ_without_the_longitudinal_shift_in_cm⁻¹": 638}, "notes_on_the_results": {"notes": ["Optical vibrations at Γ in cm⁻¹, each with the element that has the largest share of its kinetic energy: 171 (85% Ni), 208 (×2, 92% Ni), 211 (×2, 45% Ti), 227 (83% Ti), 254 (55% Ni), 266 (×2, 93% O), 273 (×2, 78% O), 294 (×2, 50% O), 339 (57% O), 365 (99% O), 390 (×2, 94% O), 424 (×2, 70% O), 427 (99% O), 432 (76% O), 500 (×2, 85% O), 558 (×2, 85% O), 621 (95% O), 638 (98% O). In a polar crystal these are the transverse frequencies.", "Each element's frequency in cm⁻¹, if one of its atoms moved in every primitive cell, all in step, with the other atoms held, as a root mean square over sites and directions: Ni 202, Ti 312 and O 418. The root mean square of all the frequencies at Γ, with the three acoustic ones as zero, is 364 cm⁻¹."]}, "run_times": {"this_calculation": ["VASP, vdW-DF2 forces in one displaced cell for Γ phonons, 10 runs (10 atoms, 6×6×6 k-mesh, spin-polarised): 4.9 to 7.6 min each on 16 vCPUs, summing to 67 min."]}}